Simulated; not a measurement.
{"formula": "Ca2MgGaN", "space_group": "P4/mmm", "property": "Bader charges", "method": {"name": "r²SCAN, with Bader's analysis of the density", "program": "our DFT code", "known_error": "In our tests on over 100 crystals, our DFT code's and VASP's mean charges of an element differed by 0.01 e in the median, and by about 0.3 e at most, in perchlorates, where our DFT code's match a calculation with all the electrons."}, "notes": ["A Bader charge is not an oxidation state: in a salt it's usually smaller, and in an alloy it also counts how the atoms share the space.", "Our own script averages the atoms' charges, and gives any maximum of the density on a bond between two like atoms of a non-metal or metalloid to those atoms."], "caution": "Some of these results are doubtful; see the notes after them.", "structure": {"cell": {"a": 4.931, "c": 4.172}, "sites": [["Ca", "2e", 0, 0.5, 0.5], ["Mg", "1a", 0, 0, 0], ["Ga", "1c", 0.5, 0.5, 0], ["N", "1b", 0, 0, 0.5]], "relaxed_in": "r²SCAN", "starting_structure": "a calculated one from the Alexandria database"}, "values": {"mean_charges_e": null}, "ground_state": {"method": "r²SCAN", "program": "our DFT code", "energy_above_hull_meV_per_atom": 101, "magnetic_order": "antiferromagnetic"}, "notes_on_the_results": {"notes": ["A run for this analysis departs from the ground state's: a moment differs by 0.23 μB. So one of the two isn't converged, or they are in different states. For that reason its figures, which follow, don't count as the crystal's values.", "Bader charges, in e, as each element's mean: Ca +1.35, Mg +1.52, Ga −1.96 and N −2.26.", "The atoms' regions have mean volumes, in Å³, of: Ca 14.1, Mg 7.7, Ga 44.0 and N 21.4.", "The remaining notes are on the crystal's structure and ground state.", "Only some starts reach its moments, and DFT often gives such a metal moments that the real one lacks, so this one's may not be real."]}, "run_times": {"this_property": ["Our DFT code, r²SCAN single point with Bader charges, 2 runs (10 atoms, 400 k-points, spin-polarised): 76 to 94 s each on 4 vCPUs (Intel Xeon)."]}}